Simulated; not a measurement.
{"formula": "CeCoSnH2", "space_group": "P6_3/mmc", "property": "Bader charges", "method": {"name": "r²SCAN, with Bader's analysis of the density", "program": "our DFT code", "known_error": "In our tests on over 100 crystals, our DFT code's and VASP's mean charges of an element differed by 0.01 e in the median, and by about 0.3 e at most, in perchlorates, where our DFT code's match a calculation with all the electrons."}, "notes": ["A Bader charge is not an oxidation state: in a salt it's usually smaller, and in an alloy it also counts how the atoms share the space.", "Our own script averages the atoms' charges, and gives any maximum of the density on a bond between two like atoms of a non-metal or metalloid to those atoms.", "Electrons between the atoms, as in an electride, count as an atom's unless the density has a maximum there.", "The values leave out spin–orbit coupling.", "The remaining notes are on the crystal's structure and ground state.", "r²SCAN leaves the 4f electron of trivalent Ce at the Fermi level, which can make an insulator a metal. A partly filled 4f shell has several states in r²SCAN, and a calculation can end in one that is up to 0.1 eV per atom above the lowest.", "r²SCAN can give a metal moments that are too large, or that the real one lacks, and can choose the wrong order.", "r²SCAN puts the magnetic metals Cr, Fe and Co too low in energy beside many of their compounds, so this crystal's energy above the hull may be too high."], "caution": "The crystal's structure or ground state is in some doubt; see the notes after the results.", "structure": {"cell": {"a": 4.354, "c": 8.576}, "sites": [["Ce", "2a", 0, 0, 0], ["Co", "2c", "1/3", "2/3", 0.25], ["Sn", "2d", "1/3", "2/3", 0.75], ["H", "4f", "1/3", "2/3", 0.0654]], "relaxed_in": "r²SCAN", "starting_structure": "a calculated one, made by putting other elements into a structure from the Materials Project or the Crystallography Open Database and relaxing it with the learned potential PET-OMat"}, "values": {"mean_charges_e": {"Ce": 1.61, "Co": -0.33, "Sn": -0.34, "H": -0.47}, "mean_basin_volumes_Å3": {"Ce": 20.0, "Co": 14.5, "Sn": 23.7, "H": 6.1}}, "ground_state": {"method": "r²SCAN", "program": "our DFT code", "energy_above_hull_meV_per_atom": 46, "magnetic_order": "antiferromagnetic"}, "notes_on_the_results": {"notes": ["The remaining notes are on the crystal's structure and ground state.", "In its magnetic order, a distortion strains the crystal by up to 0.4% and shifts atoms by up to 0.02 Å, which is averaged out in the structure that is given."]}, "run_times": {"this_property": ["Our DFT code, r²SCAN single point with Bader charges (20 atoms, 432 k-points, spin-polarised): 2.5 min on 16 vCPUs (Intel Xeon)."]}}